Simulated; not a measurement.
{"formula": "Hf5Al2C3", "space_group": "R-3m", "property": "phonon spectrum", "method": {"name": "harmonic phonons by finite displacements in r²SCAN", "program": "The DFT code for the forces and phonopy 4.13 for the interpolation, with our own scripts for the force constants and sums", "known_error": "In our tests on crystals that r²SCAN makes metals without moments, the entropy at 298 K was typically 2% from the measured one and at worst 13% too low (13 crystals), the highest optical frequency at Γ, without any longitudinal shift, typically 4% and at worst 14% (14), and the zone's boundary wasn't tested."}, "notes": ["The force constants are from frozen waves at 8 distinct wavevectors, on a superlattice that is at least 13 Å across.", "The electrons are smeared by 0.15 eV, which weakens any anomaly that comes from the Fermi surface.", "The sums over the modes are given whether or not the crystal survives to each temperature, and leave out anharmonicity, thermal expansion and the electrons' part.", "The k-points can move a metal's low modes far: in our tests a denser mesh raised one by half in one metal, and made a large imaginary one real in another.", "An instability that the Fermi surface causes between the calculated wavevectors could be missed, as could a weak one to a uniform strain.", "The Debye temperature is that of a Debye spectrum with the same mean frequency, and can lie far from the usual one, which rests on the sound waves.", "The dispersion's lines are in the reciprocal axes of the conventional cell, and run from Γ up to the wave that doubles the primitive cell. A point with * is interpolated, which is least sure for the lowest branches, and can make a real mode imaginary.", "Wavevectors q are in the reciprocal axes of the conventional cell.", "The values leave out spin–orbit coupling."], "structure": {"cell": {"a": 3.275, "c": 50.915}, "sites": [["Hf", "3a", 0, 0, 0], ["Hf", "6c", 0, 0, 0.1912], ["Hf", "6c", 0, 0, 0.283], ["Al", "6c", 0, 0, 0.0964], ["C", "3b", 0, 0, 0.5], ["C", "6c", 0, 0, 0.3606]], "relaxed_in": "r²SCAN", "starting_structure": "a calculated one, made by putting other elements into a structure from the Materials Project or the Crystallography Open Database and relaxing it with the learned potential PET-OMat"}, "values": {"has_imaginary_modes": false, "highest_frequency_cm-1": 669, "optical_frequencies_at_gamma_cm-1": [49, 49, 74, 91, 91, 129, 129, 134, 141, 141, 173, 173, 174, 174, 181, 204, 306, 314, 491, 538, 574, 574, 587, 587, 592, 592, 625], "frequencies_at_zone_boundary_cm-1": {"q = (0, 0, 3/2)": [30, 30, 34, 34, 46, 52, 94, 94, 127, 127, 138, 142, 142, 172, 172, 175, 175, 179, 205, 307, 314, 492, 538, 574, 574, 587, 587, 591, 591, 624], "q = (0, 1/2, 1)": [94, 97, 117, 118, 137, 140, 140, 144, 150, 153, 157, 163, 166, 170, 176, 178, 188, 193, 212, 319, 320, 534, 540, 559, 591, 598, 612, 628, 633, 669], "q = (1/2, 0, 1/2)": [95, 96, 117, 118, 137, 140, 142, 143, 147, 152, 163, 164, 164, 165, 176, 181, 188, 192, 213, 319, 320, 534, 540, 559, 591, 599, 612, 628, 633, 669]}, "dispersion_cm-1": {"(ζ, 0, 0)": {"ζ = 0": [0, 0, 0, 49, 49, 74, 91, 91, 129, 129, 134, 141, 141, 173, 173, 174, 174, 181, 204, 306, 314, 491, 538, 574, 574, 587, 587, 592, 592, 625], "ζ = 3/4": [78, 89, 92, 98, 116, 118, 128, 134, 140, 146, 149, 157, 160, 168, 171, 174, 184, 192, 205, 314, 315, 523, 545, 578, 581, 593, 601, 602, 603, 625], "ζ = 3/2": [94, 97, 117, 118, 137, 140, 140, 144, 150, 153, 157, 163, 166, 170, 176, 178, 188, 193, 212, 319, 320, 534, 540, 559, 591, 598, 612, 628, 633, 669]}, "(ζ, ζ, 0)": {"ζ = 0": [0, 0, 0, 49, 49, 74, 91, 91, 129, 129, 134, 141, 141, 173, 173, 174, 174, 181, 204, 306, 314, 491, 538, 574, 574, 587, 587, 592, 592, 625], "ζ = 1/3*": [105, 105, 138, 141, 145, 146, 150, 154, 159, 162, 164, 166, 169, 184, 185, 185, 191, 194, 195, 319, 319, 540, 551, 551, 612, 629, 629, 630, 631, 646], "ζ = 1/2": [94, 97, 117, 118, 137, 140, 140, 144, 150, 153, 157, 163, 166, 170, 176, 178, 188, 193, 212, 319, 320, 534, 540, 559, 591, 598, 612, 628, 633, 669]}, "(0, 0, ζ)": {"ζ = 0": [0, 0, 0, 49, 49, 74, 91, 91, 129, 129, 134, 141, 141, 173, 173, 174, 174, 181, 204, 306, 314, 491, 538, 574, 574, 587, 587, 592, 592, 625], "ζ = 3/4*": [17, 17, 26, 44, 44, 67, 92, 92, 128, 128, 136, 142, 142, 173, 173, 174, 174, 180, 204, 307, 314, 492, 538, 574, 574, 587, 587, 591, 591, 624], "ζ = 3/2": [30, 30, 34, 34, 46, 52, 94, 94, 127, 127, 138, 142, 142, 172, 172, 175, 175, 179, 205, 307, 314, 492, 538, 574, 574, 587, 587, 591, 591, 624]}}, "density_of_states": {"bin_width_cm-1": 40, "percent_of_modes": [0, 3, 10, 23, 24, 3, 0, 7, 0, 0, 0, 0, 1, 7, 8, 12, 2]}, "mean_frequency_cm-1": 292, "mean_frequency_by_element_cm-1": {"Hf": 151, "Al": 206, "C": 584}, "debye_temperature_of_the_mean_frequency_K": 560, "widest_gap_cm-1": 171, "branch_groups": [{"branches": 19, "range_cm-1": [0, 213], "kinetic_energy_percent": {"Hf": 78, "Al": 22}}, {"branches": 2, "range_cm-1": [307, 320], "kinetic_energy_percent": {"Al": 95}}, {"branches": 9, "range_cm-1": [491, 669], "kinetic_energy_percent": {"C": 99}}], "zero_point_energy_meV_per_atom": 54.2, "vibrational_free_energy_meV_per_atom": {"50 K": 54, "100 K": 52, "200 K": 39, "298 K": 17, "600 K": -88, "1000 K": -283}, "vibrational_entropy_J_per_K_mol_atoms": {"50 K": 1.8, "100 K": 7.3, "200 K": 17.4, "298 K": 25.0, "600 K": 40.5, "1000 K": 52.8}, "isochoric_heat_capacity_J_per_K_mol_atoms": {"50 K": 4.6, "100 K": 11.4, "200 K": 17.4, "298 K": 20.5, "600 K": 23.6, "1000 K": 24.4}, "isochoric_specific_heat_at_298_K_J_per_g_K": 0.208, "mean_on_site_force_constant_N_per_m": {"Hf": 268, "Al": 78, "C": 245}, "rms_displacement_along_one_axis_at_298_K_Å": {"Hf": 0.052, "Al": 0.103, "C": 0.061}, "rms_displacement_along_one_axis_at_0_K_Å": {"Hf": 0.026, "Al": 0.06, "C": 0.05}, "rms_displacement_by_axis_at_298_K_Å": {"Hf": {"c": 0.053, "perpendicular to c": 0.051}, "Al": {"c": 0.063, "perpendicular to c": 0.118}, "C": {"c": 0.066, "perpendicular to c": 0.059}}}, "ground_state": {"method": "r²SCAN", "program": "dft", "energy_above_hull_meV_per_atom": 10, "magnetic_order": "none"}, "notes_on_the_results": {"notes": ["The zone's boundary is listed only where a wave doubles the cell. The softest mode there has 93% of its kinetic energy on Hf, and moves the atoms mostly perpendicular to c."]}, "run_times": {"this_property": ["r²SCAN single point (10 atoms, 800 k-points): 36 s on 4 vCPUs (AMD EPYC).", "r²SCAN single point, 75 runs: from 39 s (10 atoms, 800 k-points) to 6.6 min (40 atoms, 200 k-points) on 16 vCPUs, summing to 3.0 h.", "phonopy, phonon spectrum and thermal properties from given force constants (10 atoms): 2 s on 4 vCPUs (AMD EPYC).", "phonopy, phonon density of states from given force constants (10 atoms): 2 s on 4 vCPUs (AMD EPYC).", "phonopy, phonon dispersion from given force constants (10 atoms): 1 s on 4 vCPUs (AMD EPYC).", "Together these used 47 vCPU-hours."]}}